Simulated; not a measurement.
{"formula": "Rb2PtTe2", "space_group": "Immm", "property": "Seebeck coefficient against doping and temperature", "of": {"carriers": "electrons"}, "method": {"name": "Boltzmann equation at a constant relaxation time, on HSE06's bands with spin–orbit coupling, as our own script fitted them to its levels and r²SCAN's", "program": "The DFT code and BoltzTraP2 26.3.1", "known_error": "In our only tests with gaps over 1 eV in r²SCAN, on three oxides and TiCoSb, whose gaps reach 2.2 eV, it fell short of all 14 measured coefficients, typically by a third."}, "notes": ["BoltzTraP2 interpolated the bands from 524 k-points that symmetry leaves distinct, and misses further points near the edges by about 1 meV.", "Each mass is that of one parabolic band with as many electrons and the same conductivity or Seebeck coefficient.", "While one sign of carrier conducts, the coefficient depends on how the relaxation time changes with energy, and not on its length. The second set of values has scattering in proportion to the density of states, which in doped crystals missed measurements by more, nearly always falling short, and sometimes had the wrong sign.", "The highest power factor is sought among the dopings of 10¹⁷ to 10²¹ per cm³ that give the coefficient the carriers' own sign, and leave the Fermi level within 0.5 eV of the gap.", "Doping only moves the Fermi level in the static crystal's bands, which is crude at 10²¹ per cm³. Phonon drag and polarons are left out, and whether the crystal can be so doped or so heated isn't calculated.", "The remaining notes are on the crystal's structure and ground state.", "Without spin–orbit coupling, a narrow gap in r²SCAN+rVV10 of a compound of Sb, Te, Hg or Tl can be too wide as well as too narrow."], "caution": "Some of these results are doubtful; see the notes after them.", "structure": {"cell": {"a": 3.998, "b": 8.076, "c": 10.631}, "sites": [["Rb", "4i", 0, 0, 0.2976], ["Pt", "2b", 0, 0.5, 0.5], ["Te", "4g", 0, 0.216, 0]], "relaxed_in": "r²SCAN+rVV10", "starting_structure": "a calculated one from the Materials Project"}, "values": {"net_doping_per_cm3": [1e+18, 1e+19, 1e+20, 1e+21], "seebeck_coefficient_microvolt_per_K": {"300 K": [-574, -377, -188, -39], "600 K": [-649, -450, -254, -74], "900 K": [-687, -489, -291, -101]}, "seebeck_coefficient_with_scattering_by_density_of_states_microvolt_per_K": {"300 K": [-527, -332, -159, -34], "600 K": [-625, -428, -236, -63], "900 K": [-668, -470, -274, -85]}, "seebeck_coefficient_by_axis_microvolt_per_K": {"a": {"300 K": [-576, -379, -189, -39], "600 K": [-650, -452, -255, -74], "900 K": [-688, -490, -292, -103]}, "b": {"300 K": [-576, -379, -189, -39], "600 K": [-649, -451, -254, -73], "900 K": [-686, -488, -291, -100]}, "c": {"300 K": [-505, -306, -112, 1], "600 K": [-565, -367, -169, -15], "900 K": [-604, -406, -209, -49]}}, "conductivity_over_relaxation_time_1e18_per_ohm_m_s": {"300 K": [0.059, 0.59, 5.8, 54], "600 K": [0.057, 0.57, 5.7, 53], "900 K": [0.055, 0.55, 5.5, 52]}, "conductivity_over_relaxation_time_by_axis_1e18_per_ohm_m_s": {"a": {"300 K": [0.1, 1.0, 10, 97], "600 K": [0.1, 1.0, 10, 96], "900 K": [0.099, 0.99, 9.8, 93]}, "b": {"300 K": [0.07, 0.7, 6.9, 65], "600 K": [0.068, 0.68, 6.7, 64], "900 K": [0.066, 0.66, 6.5, 61]}, "c": {"300 K": [0.0042, 0.041, 0.3, 0.53], "600 K": [0.0021, 0.021, 0.18, 0.53], "900 K": [0.0014, 0.014, 0.12, 0.52]}}, "undoped_seebeck_coefficient_microvolt_per_K": {"900 K": -369}, "undoped_seebeck_coefficient_with_scattering_by_density_of_states_microvolt_per_K": {"900 K": -520}, "undoped_seebeck_coefficient_by_axis_microvolt_per_K": {"a": {"900 K": -532}, "b": {"900 K": -185}, "c": {"900 K": -121}}, "undoped_conductivity_over_relaxation_time_1e18_per_ohm_m_s": {"900 K": 0.0011}, "undoped_conductivity_over_relaxation_time_by_axis_1e18_per_ohm_m_s": {"a": {"900 K": 0.0018}, "b": {"900 K": 0.0016}, "c": {"900 K": 3.3e-05}}, "undoped_carriers_of_each_sign_per_cm3": {"900 K": 1.4e+16}, "fermi_level_above_the_conduction_band_bottom_eV": {"300 K": [-0.11, -0.05, 0.03, 0.21], "600 K": [-0.27, -0.15, -0.02, 0.2], "900 K": [-0.45, -0.27, -0.08, 0.19]}, "conductivity_mass_in_electron_masses": {"300 K": [0.47, 0.47, 0.48, 0.52], "600 K": [0.49, 0.49, 0.5, 0.53], "900 K": [0.51, 0.51, 0.51, 0.55]}, "seebeck_mass_in_electron_masses": {"300 K": [1.9, 1.9, 1.9, 1.3], "600 K": [1.7, 1.7, 1.6, 1.3], "900 K": [1.5, 1.5, 1.5, 1.2]}, "highest_power_factor_over_relaxation_time_1e10_W_per_m_K2_s": {"300 K": 21, "600 K": 45, "900 K": 65}, "doping_at_that_power_factor_per_cm3": {"300 K": 2e+20, "600 K": 3e+20, "900 K": 4e+20}, "seebeck_coefficient_at_that_power_factor_microvolt_per_K": {"300 K": -152, "600 K": -165, "900 K": -168}, "gap_of_these_bands_eV": 1.57}, "ground_state": {"method": "r²SCAN+rVV10", "program": "dft", "energy_above_hull_meV_per_atom": 0, "magnetic_order": "none"}, "notes_on_the_results": {"notes": ["The bands are r²SCAN's, corrected by a fit to HSE06's own levels at 60 k-points. Near the edges the fit misses a point that is left out of it by about 9 meV, on average.", "The bands have a gap of 1.57 eV, against a gap of 1.14 eV in r²SCAN with spin–orbit coupling.", "Within 0.3 eV of their bottom, the conduction bands have minima at a point near k = (0.26, 0.5, 0) (4 valleys). Here k is in the reciprocal axes of the conventional cell. Valleys with a barrier of under 15 meV between them count as one.", "The undoped values hang on the gap, and the coefficient above all on the assumption that electrons and holes have the same relaxation time. At 900 K they hold only for a perfect crystal, since a real one's defects can outnumber so few carriers. At 300 and 600 K the gap is too wide for the sums to give them.", "The values without an axis are for grains of all orientations side by side. It can conduct under 5% as well along c as it does at best, so the coefficient there is of little use."]}, "run_times": {"this_property": ["r²SCAN single point, 2 runs (5 atoms): 5 s (288 k-points) and 9 s (72 k-points) on 4 vCPUs.", "r²SCAN single point with band energies, 3 runs (5 atoms, 72 k-points): from 6 s (bands at 77 k-points) to 13 s (bands at 45 k-points) on 4 vCPUs, summing to 25 s.", "r²SCAN+SOC single point with band energies, 6 runs (5 atoms, 72 k-points): from 12 s (bands at 54 k-points) to 32 s (bands at 129 k-points) on 16 vCPUs (Intel Xeon), summing to 1.9 min.", "r²SCAN+SOC single point with band energies, 2 runs (5 atoms, 72 k-points): 13 s (bands at 4 k-points) and 21 s (bands at 12 k-points) on 4 vCPUs (Intel Xeon).", "Gaussian-process model of a hybrid's correction to the bands, 4 runs: 1 to 2 s each on 4 vCPUs (AMD EPYC), summing to 5 s.", "HSE06+SOC single point with band energies, 3 runs (5 atoms, 45 k-points, light settings): from 73 s (bands at 18 k-points) to 1.7 min (bands at 15 k-points) on 16 vCPUs (Intel Xeon), summing to 4.4 min.", "BoltzTraP2, band interpolation and Boltzmann transport (5 atoms, 4 bands, 524 irreducible k-points): 6 s on 4 vCPUs (AMD EPYC).", "BoltzTraP2, band interpolation and search for valleys (5 atoms, 4 bands, 524 irreducible k-points): 5 s on 4 vCPUs (AMD EPYC).", "Together these used 1.8 vCPU-hours."]}}